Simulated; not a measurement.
{"material": "Two layers of MoS₂, parallel, at −2% biaxial strain", "series": ["Two layers of MoS₂, parallel: the biaxial strain changes"], "method": "Plane-wave PAW DFT in VASP, with static nuclei and a dipole correction, for a free-standing stack. It's relaxed in r²SCAN+rVV10 at 380 eV and 12×12 k-points, and again in each of rev-vdW-DF2, optB86b-vdW and LDA, on that method's own lattice. The lattice is the lone layer's, with the stated strain (positive is tensile). HSE06-D3(BJ) gives single points on the r²SCAN+rVV10 structures, at 350 eV and 9×9 k-points. Levels are generalised Kohn–Sham ones, on the mesh and the lines of symmetry, or for HSE06 on its mesh and at the main method's edges and valleys. Spin–orbit coupling is left out unless it's named, and starts with spin were tried in r²SCAN+rVV10. Each layer's type of structure is assumed, and it may never have been made in that form. The whole upper layer is shifted along the cell's long diagonal, and at each shift only its mean place in the plane is held. Each stacking keeps its symmetry, which in the hollows is threefold. Barriers and stresses are read from a Fourier series through those energies and slopes. Real bilayers switch by moving their walls, so the barrier gives no coercive field. The FFT grids are set by hand, so that compared runs share them, and VASP warns wherever one is under its accurate size.", "definitions": "In the eclipsed stacking the facing anions lie over each other, and the hollow ones are a third and two thirds of the cell's long diagonal from it. A stacking's letters are its planes' sites from the bottom, with capitals for the anions and a space between layers. Two layers are parallel if the sites run the same way from the first plane of each to its second. The binding energy is against the layers alone on the same lattice, per area of one interface, and a spacing is between the facing planes of atoms. The potential's step is the electrostatic potential in the vacuum above less that below, and so is positive where the dipole points up. An electron's vacuum level is that much higher below than above. The polarisation is the dipole per area, which is ε₀ times the step. The moved electrons are those that cross the middle of a gap as the layers are put together.", "known_errors": ["Against measurements, r²SCAN+rVV10's mean absolute error, as a share of their mean, is 16% for the steps of BN's and four dichalcogenides' parallel stacks of 2 to 6 layers (chiefly Wang et al., arXiv:2108.07659, and Cao et al., arXiv:2407.20303; 14 values, mostly too low; 18% in changes between like cases, with 13 of 16 the right way; mark met); 2.8% for a BN bilayer's steps up to 1.7 GPa (arXiv:2609.30491; 5 values, mostly too high; 13% in changes between like cases, with 10 of 10 the right way; mark met); 6% for the splittings at K between the layers of WSe₂ (2 values; 36% in changes between like cases, with 1 of 1 the right way; mark met); 7% for bilayers' shear modes (10 values, mostly too low; 29% in changes between like cases, with 4 of 4 the right way; mark met); 6% for their breathing modes (7 values, mostly too low; 48% in changes between like cases, with 5 of 5 the right way; mark met); 51% for a shear wall's width in WS₂ (Weston et al., arXiv:1911.12664, who don't define it; 1 value, too high; mark missed); 0.3% for hexagonal layers' lattice constants, against their bulk crystals' (11 values, mostly too high; 2.2% in changes between like cases, with 53 of 53 the right way; mark met); 1.6% for the distances between layers' middles, against their bulk crystals' (13 values, mostly too high; 3.4% in changes between like cases, with 67 of 67 the right way; mark met). The marks are our own, and were set beforehand.", "Barriers and binding energies weren't checked against measurements. In an early sample of these bilayers, the bridge's energy differs from the RPA's by 6% (40 cases, and 30% at worst) in r²SCAN+rVV10, and by 77% (40 cases, mostly above, and 124% at worst) in HSE06-D3(BJ). Neither the RPA nor HSE06-D3(BJ) has its own spacings, on which that energy depends steeply.", "The LDA has no long-range dispersion. Its binding energies in an early sample of bilayers differ from r²SCAN+rVV10's by 34% (144 cases, mostly below, and 50% at worst).", "In an early sample, Quantum ESPRESSO differs from VASP by 7% (47 cases, mostly below, and at worst −9.9 against +1.9 mV) in the step, and 11% (56 cases, mostly below, and 18% at worst) in the bridge's energy. Each such percentage is the sum of the differences' sizes over the sum of the values'. A later case can differ by more than the sample's worst.", "A Janus layer's own step differs between the codes through Quantum ESPRESSO's potentials, which were made for PBE. In one MoSSe layer its step is 11% under VASP's with PseudoDojo's and 5% over with SG15's, while harder potentials move VASP's by under 2%.", "Band edges and gaps weren't checked against measurements. These methods' gaps, HSE06's included, are usually under a free layer's quasiparticle gap."], "layers_from_the_bottom": [{"layer": "MoS₂", "structure": "trigonal prismatic (H)", "r²SCAN+rVV10": {"own_lattice_constant_A": 3.171, "strain_percent": -2.0, "size_of_its_own_step_V": 0.0}}], "symmetry": "The two hollow stackings are each other's mirror images, with the same energy and opposite dipoles. So only the first is listed, and the bridge and the eclipsed stacking have no vertical dipole.", "lattice_constant_A": {"r²SCAN+rVV10": 3.108, "rev-vdW-DF2": 3.1, "optB86b-vdW": 3.098, "LDA": 3.058}, "binding_energy_in_the_lower_hollow_meV_per_A2": {"r²SCAN+rVV10": 21.98, "LDA": 12.41}, "stackings": {"first hollow": {"sites": "AbA BcB", "spacing_A": {"r²SCAN+rVV10": 3.138, "rev-vdW-DF2": 3.053, "optB86b-vdW": 3.074, "LDA": 2.931}, "potential's_step_mV": {"r²SCAN+rVV10": -48.2, "rev-vdW-DF2": -55.7, "optB86b-vdW": -52.0, "LDA": -74.2, "HSE06-D3(BJ)": -44.2}, "upward_force_left_on_the_upper_layer_eV_per_A_per_cell": {"HSE06-D3(BJ)": -0.125}, "electrons_moved_up_1e12_per_cm2": {"r²SCAN+rVV10": [1.48]}, "rise_of_the_mean_potential_at_the_atoms_between_the_layers_mV": {"r²SCAN+rVV10": -46.7, "rev-vdW-DF2": -53.3, "rev-vdW-DF2 with spin–orbit coupling": -53.3, "optB86b-vdW": -49.7, "LDA": -70.6, "HSE06": -42.9}, "shear_mode_of_rigid_layers_per_cm": {"r²SCAN+rVV10": 20.6, "rev-vdW-DF2": 22.0, "optB86b-vdW": 21.4, "LDA": 25.1}, "breathing_mode_of_rigid_layers_per_cm": {"r²SCAN+rVV10": 35.7, "rev-vdW-DF2": 36.5, "optB86b-vdW": 35.7, "LDA": 36.5}, "gap_eV": {"r²SCAN+rVV10": 1.586, "rev-vdW-DF2": 1.395, "rev-vdW-DF2 with spin–orbit coupling": 1.366, "optB86b-vdW": 1.427, "LDA": 1.307, "HSE06": 2.087}, "valence_and_conduction_edges_against_the_vacuum_above_eV": {"r²SCAN+rVV10": [-5.892, -4.305], "rev-vdW-DF2": [-5.896, -4.501], "rev-vdW-DF2 with spin–orbit coupling": [-5.892, -4.526], "optB86b-vdW": [-5.869, -4.442], "LDA": [-5.833, -4.526], "HSE06": [-6.142, -4.055]}, "their_places": {"r²SCAN+rVV10": ["Γ, with 47% and 53% on the layers from the bottom", "0.53 of the way from Γ to K, with 58% and 42% on the layers from the bottom"], "rev-vdW-DF2 with spin–orbit coupling": ["Γ, with 47% and 53% on the layers from the bottom", "0.53 of the way from Γ to K, with 59% and 41% on the layers from the bottom"], "HSE06": ["Γ, with 48% and 52% on the layers from the bottom", "0.53 of the way from Γ to K, with 57% and 43% on the layers from the bottom"]}, "splitting_of_the_top_two_filled_levels_at_K_meV": {"r²SCAN+rVV10": 52.0, "rev-vdW-DF2": 60.0, "rev-vdW-DF2 with spin–orbit coupling": 60.0, "optB86b-vdW": 56.0, "LDA": 81.0, "HSE06": 48.0}}, "bridge": {"sites": "midway between the hollows", "energy_over_the_first_hollow_meV_per_cell": {"r²SCAN+rVV10": 13.25, "LDA": 17.7, "HSE06-D3(BJ)": 23.95}, "spacing_A": {"r²SCAN+rVV10": 3.242, "LDA": 3.08}, "upward_force_left_on_the_upper_layer_eV_per_A_per_cell": {"HSE06-D3(BJ)": -0.115}}, "eclipsed": {"sites": "AbA AbA", "energy_over_the_first_hollow_meV_per_cell": {"r²SCAN+rVV10": 63.56, "optB86b-vdW": 63.51, "LDA": 63.29, "HSE06-D3(BJ)": 111.66}, "spacing_A": {"r²SCAN+rVV10": 3.714, "rev-vdW-DF2": 3.638, "optB86b-vdW": 3.645, "LDA": 3.665}, "upward_force_left_on_the_upper_layer_eV_per_A_per_cell": {"HSE06-D3(BJ)": -0.094}}}, "sliding_between_the_hollows": {"change_in_the_step_from_the_first_to_the_second_mV": {"r²SCAN+rVV10": 96.4, "rev-vdW-DF2": 111.4, "optB86b-vdW": 104.0, "LDA": 148.4, "HSE06-D3(BJ)": 88.3}, "half_the_change_in_polarisation_pC_per_m": {"r²SCAN+rVV10": 0.427, "rev-vdW-DF2": 0.493, "optB86b-vdW": 0.461, "LDA": 0.657, "HSE06-D3(BJ)": 0.391}, "methods_agree_on_that_change's_sign": "yes", "barrier_from_the_lower_hollow_meV_per_cell": {"r²SCAN+rVV10": 13.25, "LDA": 17.7}, "barrier_from_the_lower_hollow_meV_per_A2": {"r²SCAN+rVV10": 1.584, "LDA": 2.186}, "largest_shear_stress_out_of_the_lower_hollow_MPa": {"r²SCAN+rVV10": 446.0, "optB86b-vdW": 481.0, "LDA": 636.0}}, "lone_wall_between_opposite_domains": {"model": "These are worked out from each method's sliding curve and the layer's stiffness, by the continuum Frenkel–Kontorova model of two flat sheets that share the strain, and not from a cell with a wall in it. A shear wall runs along the slip, and a tensile one across it. The width is the slip over its steepest gradient.", "layer's_C11_and_C12_N_per_m": {"r²SCAN+rVV10": [166.6, 40.2], "rev-vdW-DF2": [159.7, 36.1], "optB86b-vdW": [160.6, 36.4], "LDA": [169.5, 37.0]}, "shear_wall's_energy_eV_per_nm": {"r²SCAN+rVV10": 0.947, "rev-vdW-DF2": 0.997, "optB86b-vdW": 0.973, "LDA": 1.135}, "shear_wall's_width_nm": {"r²SCAN+rVV10": 4.48, "rev-vdW-DF2": 4.16, "optB86b-vdW": 4.28, "LDA": 3.84}, "tensile_wall's_energy_eV_per_nm": {"r²SCAN+rVV10": 1.538, "rev-vdW-DF2": 1.603, "optB86b-vdW": 1.565, "LDA": 1.815}, "tensile_wall's_width_nm": {"r²SCAN+rVV10": 7.27, "rev-vdW-DF2": 6.68, "optB86b-vdW": 6.88, "LDA": 6.14}}, "r²SCAN+rVV10_along_the_long_diagonal": {"shift_from_the_eclipsed_stacking_A": [0.0, 0.897, 1.794, 2.243, 2.691], "energy_meV_per_cell": [63.56, 39.75, 0.0, 7.55, 13.25], "spacing_A": [3.714, 3.467, 3.138, 3.198, 3.242], "potential's_step_mV": [0.0, -7.8, -48.2, -30.8, 0.0]}, "r²SCAN+rVV10_structure_in_the_first_hollow": {"cell_A": [[2.6914, -1.5539, 0.0], [2.6914, 1.5539, 0.0], [0.0, 0.0, 24.0]], "fractional_positions": {"S": "0.0000 0.0000 0.3030; 0.0000 0.0000 0.4346; 0.3333 0.3333 0.5654; 0.3333 0.3333 0.6970", "Mo": "0.3333 0.3333 0.3688; 0.6667 0.6667 0.6312"}}, "run_times": ["r²SCAN+rVV10 relaxation in VASP, 8 runs (3 to 6 atoms): 45 to 242 s each on 8 vCPUs (AMD EPYC).", "r²SCAN+rVV10 relaxation in VASP, 4 runs (6 atoms): 158 to 376 s each on 16 vCPUs (AMD EPYC, Intel Xeon).", "r²SCAN+rVV10 single point and bands in VASP (6 atoms): 114 s on 16 vCPUs (AMD EPYC).", "r²SCAN+rVV10 single points in VASP (6 atoms): 604 s on 8 vCPUs (Intel Xeon).", "rev-vdW-DF2 relaxation in VASP, 10 runs (3 to 6 atoms): 24 to 286 s each on 8 vCPUs (AMD EPYC, Intel Xeon).", "rev-vdW-DF2 single point and bands in VASP (6 atoms): 84 s on 8 vCPUs (Intel Xeon).", "rev-vdW-DF2 single point and bands with spin–orbit coupling in VASP (6 atoms): 343 s on 16 vCPUs (AMD EPYC).", "rev-vdW-DF2 single points in VASP (6 atoms): 299 s on 8 vCPUs (AMD EPYC).", "optB86b-vdW relaxation in VASP, 10 runs (3 to 6 atoms): 16 to 209 s each on 8 vCPUs (AMD EPYC).", "optB86b-vdW single point and bands in VASP (6 atoms): 67 s on 8 vCPUs (AMD EPYC).", "optB86b-vdW single points in VASP (6 atoms): 207 s on 8 vCPUs (AMD EPYC).", "LDA relaxation in VASP, 10 runs (3 to 6 atoms): 19 to 206 s each on 8 vCPUs (AMD EPYC, Intel Xeon).", "LDA single point and bands in VASP (6 atoms): 64 s on 8 vCPUs (AMD EPYC).", "LDA single points in VASP (6 atoms): 116 s on 8 vCPUs (AMD EPYC).", "HSE06-D3(BJ) single point in VASP, 3 runs (6 atoms): 465 to 1,071 s each on 32 vCPUs (AMD EPYC, Intel Xeon).", "r²SCAN+rVV10 single points with spin in VASP (6 atoms): 412 s on 8 vCPUs (AMD EPYC).", "r²SCAN+rVV10 single points of the layers, together and alone, in VASP (6 atoms): 224 s on 8 vCPUs (AMD EPYC)."]}